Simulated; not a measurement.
{"formula": "CePd2Ga", "space_group": "Pnma", "property": "orbital make-up of the electronic states", "method": {"name": "r²SCAN, with Löwdin's projections of the states", "program": "our DFT code", "known_error": "In our tests on 61 crystals, our DFT code and VASP agreed within 0.05 eV on a centre and 1 point on a share nine times in ten, but another choice of orbitals often changes a share by 10 to 60% of itself, and typically moves a centre by 0.1 eV, or by 0.3 for an early metal's d and 0.7 for a metal's p."}, "notes": ["Our DFT code projects the states on free atoms' orbitals, made orthogonal by Löwdin's method, and our own script averages over energy, so counts and shares are approximate.", "A shell's centre is the mean energy of the middle 80% of its filled states, over all its element's atoms, and its marks are the means around their 10% and 90% points. Its count includes its share of the bonds, so a formally empty shell has one too.", "Energies are from the Fermi level, and states are counted down to −12 eV, or −17 for Ce 5d, Ga 4s and Ga 4p. A shell may have gaps between its marks, so its centre is a mean and needn't be a level. Weight in a distant band can pull a mark far out, and the centre too.", "Densities of states are of both spins, and are converged to about 5%, except beside narrow peaks and in dips. Those at the Fermi level are averaged over about 0.1 eV, so beside a steep edge they take in its tail.", "The rest of the states lies in shells that aren't named, such as most elements' outer s, or in no orbital, as between the atoms. Most metals' empty p shells aren't projected on, so their neighbours' counts and shares take in part of that weight.", "The d shell of Ce is wide enough to take in part of the neighbours' states, so its weight in the filled states and at the Fermi level can be too high.", "These states are calculated without spin–orbit coupling, which would split Ce 4f.", "The remaining notes are on the crystal's structure and ground state.", "r²SCAN leaves the 4f electron of trivalent Ce at the Fermi level, which can make an insulator a metal. A partly filled 4f shell has several states in r²SCAN, and a calculation can end in one that is up to 0.1 eV per atom above the lowest.", "r²SCAN can give a metal moments that are too large, or that the real one lacks, and can choose the wrong order."], "caution": "The crystal's structure or ground state is in some doubt; see the notes after the results.", "values": {"filled_shells": {"Ce 5d": {"electrons_per_atom": 2.1, "centre_eV": -2.59, "lower_mark_eV": -5.8, "upper_mark_eV": -0.4}, "Ce 4f": {"electrons_per_atom": 1.2, "centre_eV": -0.4, "lower_mark_eV": -2.3, "upper_mark_eV": -0.1}, "Pd 4d": {"electrons_per_atom": 9.2, "centre_eV": -3.31, "lower_mark_eV": -4.5, "upper_mark_eV": -2.1}, "Ga 4s": {"electrons_per_atom": 1.2, "centre_eV": -6.78, "lower_mark_eV": -8.0, "upper_mark_eV": -1.9}, "Ga 4p": {"electrons_per_atom": 2.2, "centre_eV": -2.71, "lower_mark_eV": -4.9, "upper_mark_eV": -0.4}}, "states_at_the_fermi_level_per_eV_per_atom": 0.67, "mean_states_per_eV_per_atom_in_ranges_from_the_fermi_level": {"−1.5 to 0 eV": 0.59, "−0.3 to 0 eV": 0.98, "0 to 0.3 eV": 0.62, "0 to 1.5 eV": 1.66}, "shares_at_the_fermi_level_percent": {"Ce 4f": 34, "Ga 4p": 21, "Ce 5d": 21, "Pd 4d": 13, "Ga 4s": 2, "the rest": 9}, "states_at_the_fermi_level_per_eV_per_atom_of_its_element": {"Ce 5d": 0.56, "Ce 4f": 0.93, "Pd 4d": 0.17, "Ga 4s": 0.049, "Ga 4p": 0.57}}, "structure": {"cell": {"a": 7.617, "b": 7.017, "c": 5.791}, "sites": [["Ce", "4c", 0.0365, 0.25, 0.1541], ["Pd", "8d", 0.1769, 0.052, 0.5863], ["Ga", "4c", 0.3802, 0.25, 0.8442]], "relaxed_in": "r²SCAN", "starting_structure": "a calculated one from the Materials Project"}, "ground_state": {"method": "r²SCAN", "program": "our DFT code", "energy_above_hull_meV_per_atom": 0, "magnetic_order": "antiferromagnetic", "kind_of_order_is_decided_in_this_method": false}, "notes_on_the_results": {"notes": ["Within 1.5 eV of the Fermi level the density of states, per eV and atom and averaged over about 0.1 eV, is highest (5.19) at the upper end of that range. Within 1.5 eV of the Fermi level it is lowest (0.27) at −1.10 eV.", "The remaining notes are on the crystal's structure and ground state.", "Learned potentials relaxed some other structures of this formula and put them higher, and DFT didn't calculate them, so one may still be lower.", "The magnetic order is undecided, since the lowest states are too close to rank with confidence.", "In its magnetic order, a distortion shifts atoms by up to 0.01 Å, which is averaged out in the structure that is given."]}, "run_times": {"this_property": ["Our DFT code, r²SCAN single point with density of states, with its SCF unconverged (32 atoms, 5×5×5 k-mesh, 9×9×9 k-mesh for the density of states, spin-polarised): 23 min on 16 vCPUs (AMD EPYC).", "Our DFT code, r²SCAN single point with density of states (32 atoms, 5×5×5 k-mesh, 9×9×9 k-mesh for the density of states, spin-polarised): 1.9 h on 32 vCPUs (Intel Xeon).", "Together these used 67 vCPU-hours."]}}